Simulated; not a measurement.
{"formula": "Sr4Te2SeS", "space_group": "P2/m", "property": "refractive index and optical absorption", "method": {"name": "r²SCAN+rVV10 by independent particles, moved to HSE06's gap, without excitons, local fields, phonons or spin–orbit coupling", "program": "dft", "known_error": "In our tests on 54 crystals with direct gaps over 1.2 eV, it missed the refractive index measured below the gap by 3% on average, while Abbe numbers were about a quarter too high, and absorption near the edge was often only half the measured."}, "notes": ["If p, d or f levels of Te form a band edge, spin–orbit coupling mixes them, which can brighten a weak or forbidden transition, though not one that parity forbids, and can shrink the spread between polarisations.", "The onsets share the error of HSE06's gap. In our tests on 150 semiconductors to which it gave 1 to 4 eV, HSE06 missed the measured gap by 0.3 eV on average, and was up to about 1 eV too narrow in ionic ones.", "The remaining notes are on the crystal's structure and ground state.", "The gap in r²SCAN+rVV10 is typically 20 to 30% too narrow, by our tests.", "With spin–orbit coupling a gap in r²SCAN+rVV10 is usually too narrow, so it needn't be nearer the real one than the gap without."], "caution": "Some of these results are doubtful; see the notes after them.", "values": {"refractive_index_at_long_wavelengths": 2.25, "electronic_permittivity": 5.08, "refractive_index_at_589_nm": 2.4, "birefringence_at_long_wavelengths": 0.007, "birefringence_at_589_nm": 0.001, "abbe_number": null, "onset_of_direct_absorption_at_1_per_μm_eV": 3.11, "onset_above_band_gap_eV": 0.66, "onset_of_direct_absorption_at_10_per_μm_eV": 3.44, "direct_absorption_at_589_nm_per_μm": 0, "efficiency_of_an_ideal_solar_cell_0.5_μm_thick_by_direct_absorption_percent": 2.8}, "structure": {"cell": {"a": 7.82, "b": 4.514, "c": 7.861, "beta": 109.36}, "sites": [["Sr", "2m", 0.2478, 0, 0.7316], ["Sr", "2n", 0.2606, 0.5, 0.2706], ["Te", "1a", 0, 0, 0], ["Te", "1e", 0.5, 0.5, 0], ["Se", "1f", 0, 0.5, 0.5], ["S", "1g", 0.5, 0, 0.5]], "relaxed_in": "r²SCAN+rVV10", "starting_structure": "a calculated one from the Alexandria database"}, "ground_state": {"method": "r²SCAN+rVV10", "program": "dft", "energy_above_hull_meV_per_atom": 32, "magnetic_order": "none"}, "notes_on_the_results": {"notes": ["Every transition is moved up by 0.41 eV, which makes the least direct gap 2.45 eV, as in HSE06. That is also its band gap.", "The transition across r²SCAN+rVV10's least direct gap, at Γ, is forbidden or nearly so: its Kane energy 2|p|²/m is under 0.01 eV. The first transition at that point whose mean Kane energy is 1 eV or more lies 0.66 eV higher.", "Direct absorption that is under 1 per μm, but can still matter in a thick piece, begins at the least direct gap of 2.45 eV.", "Some polarisation reaches 1 per μm at 3.10 eV, and at 3.37 eV all of them do, a spread of 0.27 eV. The first polarisation lies at 3° from a and the last perpendicular to the ab plane, 85° apart.", "Up to 9 eV, the mean ε₂, smoothed, has a peak of 7.7 at 6.4 eV.", "The mean index rises by 0.1272 from 656 to 486 nm, for an Abbe number of 11.0, which doesn't count, since the crystal absorbs at or near those wavelengths.", "Sunlight (AM1.5G) offers 6.9 mA/cm² above the band gap of 2.45 eV, of which a film 500 nm thick on a mirror, with no reflection at its front, absorbs 1.4. With only the radiative loss of a perfect absorber with that gap, a film's efficiency would be 2.8%.", "Spin–orbit coupling, which is left out, narrows the least direct gap by 0.26 eV, and may move the onsets by as much."]}, "run_times": {"this_property": ["HSE06 single point with band energies (8 atoms, 45 k-points, bands at 4 k-points): 15 s on 16 vCPUs (AMD EPYC).", "r²SCAN+rVV10 single point with independent-particle optics, 2 runs (8 atoms, 54 k-points): 26 s (1 k-point for the optics, 37 empty bands) and 7.4 min (66 empty bands) on 4 vCPUs (AMD EPYC).", "Together these used 35 vCPU-minutes."]}}